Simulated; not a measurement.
{"formula": "BaMoO4", "space_group": "Pnma", "property": "large polarons", "method": {"name": "r²SCAN, by Fröhlich's model and Feynman's solution of it, from the band masses, the Born charges and the vibrations at Γ", "program": "dft", "known_error": "In our tests on six simple semiconductors and halides, the electrons' coupling lay within 20% of the value that follows from measurements in five (listed by Devreese, arXiv:cond-mat/0004497) and was half of it in CuCl (whose measured phonon we took from memory), and holes, edges of d or f bands and compounds of Pb, Bi or Po weren't tested."}, "notes": ["Masses are in electron masses, at the polar phonons' energy from each band edge, and α is the Fröhlich coupling. The model leaves out short-range forces, which can trap a carrier whatever its α.", "Here k is in the reciprocal vectors of the cell that is given.", "The remaining notes are on the crystal's structure and ground state.", "In a wide-gap oxide of Ti, V, Nb, Ta, Mo or W, the gap in r²SCAN is typically 0 to 15% below the measured edge of absorption, by our tests."], "caution": "Some of these results are doubtful; see the notes after them.", "values": {"electron_frohlich_coupling": null, "electron_polaron_binding_meV": null, "electron_polaron_mass_m_e": null, "hole_frohlich_coupling": null, "hole_polaron_binding_meV": null, "hole_polaron_mass_m_e": null, "mean_longitudinal_polar_phonon_meV": null}, "structure": {"cell": {"a": 9.087, "b": 5.952, "c": 7.575}, "sites": [["Ba", "4c", 0.1812, 0.25, 0.1612], ["Mo", "4c", 0.0551, 0.25, 0.6866], ["O", "4c", 0.1896, 0.25, 0.5201], ["O", "4c", 0.3752, 0.25, 0.9008], ["O", "8d", 0.0764, 0.0057, 0.8179]], "relaxed_in": "r²SCAN", "starting_structure": "a guess, made by putting other elements into another crystal's structure, and relaxing or resizing it with learned potentials"}, "ground_state": {"method": "r²SCAN", "program": "dft", "energy_above_hull_meV_per_atom": 41, "magnetic_order": "none"}, "notes_on_the_results": {"notes": ["A vibration at Γ is imaginary, at 58i cm⁻¹, so the crystal would distort. That vibration's kinetic energy is 74% O and 19% Ba.", "ε∞ is 3.25. What follows is for the undistorted crystal, and leaves out any vibration that stays imaginary with the long wave's own field. By the others, 1/ε∞ − 1/ε₀, as a mean over directions, is 0.207. The longitudinal polar modes that screen most lie between 14 and 114 meV. One mean stands for them only roughly. Of all this, only ε∞ counts as a value.", "Electrons, at a point near k = (0, 0, 0.18): the conductivity mass is 3.9, and α uses ⟨√m⟩² = 5.0. Summed over the polar modes, α is 10.15, and with a mean phonon of 33 meV the length √(ħ/2mω) is 4.8 Å. The polaron is bound by 455 meV, and its mass is 700. By direction and band, the masses run from about 2.8 to 18 or more, so one mass stands for them only roughly. The polaron's binding and mass are unsure, since so strongly coupled a carrier may well trap itself and hop, which a large polaron's model doesn't describe. Another valley at the zone-boundary point k = (0, 0.5, 0.5), 0.08 eV further from the gap, is left out. None of these numbers for the electrons counts as a value, since the crystal would distort.", "Holes, at Γ: the conductivity mass is 2.6, and α uses ⟨√m⟩² = 3.1. Summed over the polar modes, α is 8.02, and with a mean phonon of 33 meV the length √(ħ/2mω) is 6.1 Å. The polaron is bound by 322 meV, and its mass is 290. With the band's anisotropy, the coupling is taken to add to the polaron's mass as α = 9.99 would in a round band. By direction and band, the masses run from about 1.3 to 7.8 or more, so one mass stands for them only roughly. The polaron's binding and mass are unsure, since so strongly coupled a carrier may well trap itself and hop, which a large polaron's model doesn't describe. Another valley at a point near k = (0.49, 0, 0.5), 0.06 eV further from the gap, is left out. None of these numbers for the holes counts as a value, since the crystal would distort.", "The remaining notes are on the crystal's structure and ground state.", "The crystal lies 41 meV per atom above another structure of this formula, a measured one (COD 2300459) in space group I4_1/a."]}, "run_times": {"this_property": ["r²SCAN DFPT Γ-point phonons, permittivity and Born charges with their ground state (24 atoms, 24 k-points, further k-points of its own for the field's response): 52 s on 16 vCPUs (AMD EPYC).", "r²SCAN single point with band energies, 2 runs (24 atoms, 24 k-points): 13 s (bands at 56 k-points) and 20 s (bands at 105 k-points) on 16 vCPUs (AMD EPYC).", "r²SCAN single point with band energies, 6 runs (24 atoms, 24 k-points): from 14 s (bands at 4 k-points) to 18 s (bands at 14 k-points) on 4 vCPUs (AMD EPYC), summing to 97 s.", "Together these used 29 vCPU-minutes."]}}